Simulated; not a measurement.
{"formula": "La2BiO2", "space_group": "I4/mmm", "property": "a calculation that gave no result", "of": {"calculation": "a search for hops in a learned potential", "settings": {"ion": "O", "by": "interstitial"}}, "method": {"name": "a search for hops in a learned potential, for the crystal as relaxed in r²SCAN", "program": "UPET 0.3.1, and the DFT code"}, "structure": {"cell": {"a": 4.077, "c": 14.239}, "sites": [["La", "4e", 0, 0, 0.3353], ["Bi", "2a", 0, 0, 0], ["O", "4d", 0, 0.5, 0.25]], "relaxed_in": "r²SCAN", "starting_structure": "a calculated one from the Materials Project"}, "ground_state": {"method": "r²SCAN", "program": "dft", "energy_above_hull_meV_per_atom": 0, "magnetic_order": "none"}, "notes_on_the_results": {"notes": ["No barrier is given for interstitial O, since in the learned potential PET-MAD the defect relaxes in ways that differ by 0.31 eV on like sites. So DFT had no sound path to calculate. The search ran in the learned potential PET-MAD, in a supercell of 45 atoms that repeats every 11.2 Å, with the crystal's lattice held. The interstitial and its saddles were then relaxed again in a cell of 270 atoms (18.8 Å), whose energies are given. In PET-MAD the perfect supercell is slightly unstable: relaxed from small random shifts, its atoms end up to 0.40 Å from their sites, and its energy falls by 5.0 meV per atom, or 0.22 eV in all. The hops are those of the distorted supercell, with one of each kind standing for the rest. The interstitial can rest in several forms. Form A is at (0.00, 0.26, 0.50), with 2 La at 2.36 Å and 2 Bi at 2.45 to 2.52 Å. Form B, which is 0.27 eV higher, is at (0.00, 0.50, 0.46), with 1 Bi at 2.29 Å and 2 La at 2.48 to 2.65 Å. Form C, which is 0.51 eV higher, is at (0.00, 0.00, 0.12), with 1 Bi at 2.14 Å and 4 La at 2.69 to 2.90 Å. Energies are counted from the interstitial's lowest form. The interstitial's lowest hops are one from form A to form A, of 1.49 Å in the ab plane, with its saddle at 0.09 eV; one from form A to form A, of 2.10 Å in the ab plane, at 0.10 eV; one from form B to form B, of 2.71 Å along ⟨110⟩, at 0.27 eV; one from form C to form C, of 3.54 Å along c, at 0.74 eV; one from form B to form C, of 3.00 Å in the bc plane, at 0.81 eV. Of 35 candidate hops, 26 were followed to a saddle. As the potential relaxes them, without DFT, the hops that it followed to a saddle cross the crystal in the ab plane at 0.27 eV, which fails a check and may be far off. That figure doesn't count as a value. Every barrier, place, length and energy here, but the perfect crystal's, comes from structures that the learned potential relaxed and DFT didn't. Within one search, any second potential only recalculates the energies, with no atom moved, and its figures aren't given here."]}, "run_times": {"this_calculation": ["The learned potential PET-MAD, relaxations and nudged elastic bands for an interstitial's hops (46 atoms, at least 26 paths, minima and saddles relaxed again with 271 atoms): 45 min on 16 vCPUs (AMD EPYC)."]}}